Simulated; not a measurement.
{"property": "hyperfine couplings of a paramagnetic defect, as ESR and ENDOR would see them", "host": "bixbyite Y₂O₃", "formula": "Y2O3", "defect": "Hf on a site of Y next to N on a site of O", "symbol": "Hf_Y–N_O", "charge": 1, "spin_S": "1/2", "lies_on": "site 2 of Y's 2 kinds (6 O at a mean 2.28 Å in the crystal)", "method": "Every coupling is calculated by DFT, and not measured, in the plane-wave PAW program VASP 6.6.1 (a patched build), with the tensors as in Szász, Hornos, Marsman and Gali (Phys. Rev. B 88, 075202). Each is under its method's name: the screened hybrid HSE06; DD-PBE0, an unscreened hybrid with a share of 1/ε∞ = 0.267 of exact exchange (with ε∞ from r²SCAN in our DFT code); the meta-GGA r²SCAN; or the GGA PBEsol. With less exact exchange a trapped carrier tends to spread further. The cell has 160 sites, on r²SCAN's lattice from our DFT code, with the Γ point alone, a cutoff of 400 eV and the PAW files Hf_sv, N, O and Y_sv. The starting structure and the spin came from an earlier search over sites, shapes and spins, in r²SCAN and HSE06 in our DFT code. HSE06 relaxed it at that spin, aiming at forces under 0.05 eV/Å. Each method was then made self-consistent at that one structure and spin, from HSE06's orbitals. The contact term includes VASP's perturbative term for the core's polarisation at N and O, which VASP finds with a GGA's potential in every method. It leaves out the frozen core's polarisation at Hf and Y. No quadrupole coupling is given for Hf, as the field gradient there depends too much on the PAW file or on spin–orbit coupling. The calculation is scalar-relativistic, with no spin–orbit coupling, and so has no g shift and no orbital term. It has no vibrations either. Nuclear spins, moments and abundances are from EasySpin's table, after Stone (IAEA INDC(NDS)-0658 and 0650).", "lab_check": "For nuclei other than transition-metal guests' own, the method passed its check against 73 measured couplings of 45 centres: HSE06's median error in a coupling's size was 7%, with 65 within 30%. DD-PBE0's was 7%, r²SCAN's 10% and PBEsol's 19%. HSE06's median error in 16 measured quadrupole couplings' sizes was 8%, and 58 of 71 centres had the point group of their source's model. Signs weren't checked, and many of the measured values were read from abstracts or from others' tables. Another 8 measured centres have no finished calculation.", "known_error": "In tests in HSE06 on a few centres, the largest coupling of the atom with the most spin changed by up to 7% in a cell twice as large (5 centres, in SiC, AlN, Si₃N₄ and HfO₂), by up to 3% with a higher cutoff and finer grids (9 centres), and by under 1% when relaxed further (10). In the first two of those tests, weaker couplings changed by up to 11% and 6%. All of those were at the Γ point. For five more centres in smaller cells of InGaZnO₄, In₂O₃ and ZnO, three of them at a mean-value point, the higher cutoff and finer grids changed none by over 4%. In narrower gaps the spin reaches further, and the errors are larger: for Se⁺ in Si, in PBEsol, 512 sites on a mesh changed the nearest Si's coupling by about 20%, and a weaker one by over a factor of two. Each PAW file was tested on a few small radicals or free ions, against all-electron X2C in PySCF in the same functional, with the coupling's operator by our own code. Each isotope below has VASP's error in a for the worst test with s-like spin, and for the worst with pure p or d spin, whose a comes from polarisation alone, where there was such a test. Those errors are percentages of the all-electron HSE06 value, and a positive one lies on the side away from zero. With p or d spin, much of r²SCAN's and PBEsol's difference from HSE06 in a is this error in the core's treatment, so b and the atoms' spins compare the functionals more fairly. The field gradients weren't tested in that way. Quadrupole couplings of B, Zn, Ga, Ge and In may be somewhat off. Searching 61 defects again, with three times the random moves, found a lower state at 7 of their 183 stable charges (4%).", "definitions": "Couplings are for H = S·A·I, with the state's whole spin S, and include the sign of the isotope's magnetic moment. The isotropic part a is the contact term. The axial part b is half of the dipolar principal value of largest size, so an axial tensor has a + 2b along its axis and a − b across it. At g = 2, 28.0 MHz splits a line by 1 mT. Vzz is the electric field gradient's principal value of largest size, and η is |Vxx − Vyy|/|Vzz|. In the methods other than HSE06, b and Vzz are from the principal values whose axes lie nearest to HSE06's. An atom's spin is the net spin, in electrons, of all the space that is nearer to it than to any other atom, so a vacancy's is shared among its neighbours. The parts by angular momentum are those within its PAW sphere, which misses much of a diffuse orbital and can take in some of a neighbour's. Places are in Å from the defect's middle. They and the axes are in the Cartesian frame of the primitive cell below. A small v is a vacancy.", "structure_in_HSE06": {"in_words": "One Hf lies on a 6-fold site of Y, with 5 O at 2.10 to 2.18 Å and 1 N at 2.14 Å. One N lies on a 4-fold site of O, with 1 Hf at 2.14 Å, 3 Y at 2.40 to 2.50 Å and 4 O at 2.77 to 3.04 Å. Those two atoms are 2.14 Å apart.", "atoms_as_element_x_y_z_spin": ["Hf -0.82 0.47 -0.50 -0.02", "N 0.82 -0.47 0.50 0.85", "O -1.49 -0.84 -1.99 0.00", "O -1.48 1.77 1.02 0.00", "O 0.77 1.41 -1.53 0.05", "O -1.90 -0.94 0.73 0.04", "O -1.97 1.88 -1.70 0.00", "Y 2.30 -2.24 -0.15 0.00", "Y 2.29 0.47 2.21 0.00", "Y -0.38 -1.86 2.20 0.03", "O 3.74 -0.94 1.14 0.01", "O 0.79 -3.44 1.14 0.01", "O 1.22 -1.05 3.54 0.00"]}, "spin_on_all_atoms_by_element": {"HSE06": {"Hf": -0.02, "N": 0.85, "O": 0.13, "Y": 0.03}, "DD-PBE0": {"Hf": -0.02, "N": 0.86, "O": 0.13, "Y": 0.03}, "r²SCAN": {"Hf": -0.02, "N": 0.83, "O": 0.16, "Y": 0.03}, "PBEsol": {"Hf": -0.01, "N": 0.77, "O": 0.22, "Y": 0.03}}, "isotopes": {"¹⁴N": {"I": "1", "γ/2π_MHz/T": 3.078, "Q_barn": 0.02044, "natural_abundance_percent": 99.632, "tests_on_radicals": {"with s-like spin": {"all_electron_a_in_HSE06_MHz": 127, "VASP's_error_percent": {"HSE06": 2, "r²SCAN": 13, "PBEsol": 5}}, "with pure p spin": {"all_electron_a_in_HSE06_MHz": 26.2, "VASP's_error_percent": {"HSE06": 6, "r²SCAN": 67, "PBEsol": 22}}, "VASP's_error_in_b_in_HSE06_percent": 3}}, "¹⁷⁷Hf": {"I": "7/2", "γ/2π_MHz/T": 1.728, "Q_barn": 3.37, "natural_abundance_percent": 18.6, "tests_on_radicals": {"with pure d spin": "none", "with s-like spin": {"all_electron_a_in_HSE06_MHz": 511, "VASP's_error_percent": {"HSE06": 10, "r²SCAN": 10, "PBEsol": 12}}, "VASP's_error_in_b_in_HSE06_percent": -7}}, "¹⁷O": {"I": "5/2", "γ/2π_MHz/T": -5.774, "Q_barn": -0.0256, "natural_abundance_percent": 0.038, "tests_on_radicals": {"with s-like spin": {"all_electron_a_in_HSE06_MHz": -275, "VASP's_error_percent": {"HSE06": 3, "r²SCAN": 15, "PBEsol": 6}}, "with pure p spin": {"all_electron_a_in_HSE06_MHz": -58.8, "VASP's_error_percent": {"HSE06": 5, "r²SCAN": 69, "PBEsol": 19}}, "VASP's_error_in_b_in_HSE06_percent": 2}}, "⁸⁹Y": {"I": "1/2", "γ/2π_MHz/T": -2.095, "natural_abundance_percent": 100.0, "tests_on_radicals": {"with pure d spin": "none", "with s-like spin": {"all_electron_a_in_HSE06_MHz": -782, "VASP's_error_percent": {"HSE06": 3, "r²SCAN": 4, "PBEsol": 3}}, "VASP's_error_in_b_in_HSE06_percent": 8}}}, "about_the_shells": "No symmetry was imposed on the runs. The approximate point group has those of the crystal's operations that keep the nearby atoms within 0.07 Å (0.2 Å in a flexible network, if its bonds match), and the main spins and their couplings within 15%, in HSE06 or on a mesh if one was run. Spins and tensors are averaged over it, since the supercell and its k-point often have less symmetry than the defect. Where they split like nuclei by more than that, the group found is too low. A shell is the nuclei of one element that lie about as far from the defect's middle and whose principal values match within about 5% of the largest, by symmetry or by chance. Its values are their mean, and its place, neighbours and axis are those of one of them. Only the defect's own atoms, those with the most spin and the most strongly coupled are given, and none that lies nearly as close to the defect's image in the next cell. The values are for one frozen structure, whose spin can be gathered on fewer atoms than ESR finds. A real centre that hops or tunnels between like distortions shows their average, and one on another of the host's sites may differ.", "approximate_point_group": "C1", "shells": [{"nucleus": "¹⁴N", "count": 1, "role": "the defect's own and the one with the most spin in HSE06", "place_Å": "0.82 -0.47 0.50", "neighbours": "1 Hf at 2.14 Å and 3 Y at 2.40 to 2.50 Å", "spin_on_each_atom": {"HSE06": 0.853, "DD-PBE0": 0.857, "r²SCAN": 0.832, "PBEsol": 0.765}, "spin_in_its_sphere_in_HSE06": {"s": 0.016, "p": 0.519}, "isotropic_a_MHz": {"HSE06": 16.4, "DD-PBE0": 16.5, "r²SCAN": 40.2, "PBEsol": 15.0}, "core's_part_of_a_in_HSE06_MHz": -37.0, "axial_b_MHz": {"HSE06": 36.1, "DD-PBE0": 36.2, "r²SCAN": 36.0, "PBEsol": 32.1}, "principal_values_in_HSE06_MHz": [88.5, -20.4, -19.1], "axis_of_b_in_HSE06": "0.66 0.56 -0.50", "quadrupole_coupling_eQVzz/h_MHz": {"HSE06": 6.12, "DD-PBE0": 6.15, "r²SCAN": 5.94, "PBEsol": 5.52}, "η_in_HSE06": 0.15}, {"nucleus": "¹⁷⁷Hf", "count": 1, "role": "the defect's own", "place_Å": "-0.82 0.47 -0.50", "from_the_nearest_atom_with_the_most_spin_Å": 2.14, "neighbours": "5 O at 2.10 to 2.18 Å and 1 N at 2.14 Å", "spin_on_each_atom": {"HSE06": -0.016, "DD-PBE0": -0.016, "r²SCAN": -0.018, "PBEsol": -0.015}, "spin_in_its_sphere_in_HSE06": {"s": -0.001, "p": -0.001, "d": -0.016}, "isotropic_a_MHz": {"HSE06": -30.6, "DD-PBE0": -31.0, "r²SCAN": -33.8, "PBEsol": -27.1}, "axial_b_MHz": {"HSE06": -0.57, "DD-PBE0": -0.6, "r²SCAN": -0.68, "PBEsol": -0.4}, "principal_values_in_HSE06_MHz": [-31.8, -30.1, -30.0], "axis_of_b_in_HSE06": "0.62 -0.57 0.53"}, {"nucleus": "¹⁷O", "count": 1, "place_Å": "0.77 1.41 -1.53", "from_the_nearest_atom_with_the_most_spin_Å": 2.77, "neighbours": "1 Hf at 2.11 Å and 3 Y at 2.36 to 2.38 Å", "spin_on_each_atom": {"HSE06": 0.048, "DD-PBE0": 0.046, "r²SCAN": 0.056, "PBEsol": 0.072}, "spin_in_its_sphere_in_HSE06": {"s": 0.002, "p": 0.042}, "isotropic_a_MHz": {"HSE06": -18.0, "DD-PBE0": -18.1, "r²SCAN": -21.0, "PBEsol": -16.4}, "core's_part_of_a_in_HSE06_MHz": 6.84, "axial_b_MHz": {"HSE06": -8.32, "DD-PBE0": -8.14, "r²SCAN": -9.67, "PBEsol": -11.4}, "principal_values_in_HSE06_MHz": [-34.7, -9.76, -9.63], "axis_of_b_in_HSE06": "0.25 -0.62 0.74", "quadrupole_coupling_eQVzz/h_MHz": {"HSE06": 1.08, "DD-PBE0": 1.09, "r²SCAN": 1.09, "PBEsol": 1.07}, "η_in_HSE06": 0.31}, {"nucleus": "⁸⁹Y", "count": 1, "place_Å": "-0.38 -1.86 2.20", "from_the_nearest_atom_with_the_most_spin_Å": 2.5, "neighbours": "5 O at 2.21 to 2.31 Å and 1 N at 2.50 Å", "spin_on_each_atom": {"HSE06": 0.031, "DD-PBE0": 0.031, "r²SCAN": 0.028, "PBEsol": 0.028}, "spin_in_its_sphere_in_HSE06": {"s": 0.002, "p": 0.028, "d": 0.022, "f": 0.007}, "isotropic_a_MHz": {"HSE06": -17.0, "DD-PBE0": -17.4, "r²SCAN": -16.5, "PBEsol": -10.2}, "axial_b_MHz": {"HSE06": -5.69, "DD-PBE0": -5.73, "r²SCAN": -6.13, "PBEsol": -5.56}, "principal_values_in_HSE06_MHz": [-28.4, -11.4, -11.2], "axis_of_b_in_HSE06": "-0.52 -0.59 0.62"}, {"nucleus": "¹⁷O", "count": 1, "place_Å": "-1.90 -0.94 0.73", "from_the_nearest_atom_with_the_most_spin_Å": 2.77, "neighbours": "1 Hf at 2.17 Å and 3 Y at 2.30 to 2.33 Å", "spin_on_each_atom": {"HSE06": 0.038, "DD-PBE0": 0.037, "r²SCAN": 0.042, "PBEsol": 0.053}, "spin_in_its_sphere_in_HSE06": {"s": 0.001, "p": 0.032}, "isotropic_a_MHz": {"HSE06": -9.86, "DD-PBE0": -9.94, "r²SCAN": -11.8, "PBEsol": -7.45}, "core's_part_of_a_in_HSE06_MHz": 5.26, "axial_b_MHz": {"HSE06": -6.57, "DD-PBE0": -6.45, "r²SCAN": -7.21, "PBEsol": -8.32}, "principal_values_in_HSE06_MHz": [-23.0, -3.34, -3.24], "axis_of_b_in_HSE06": "0.98 0.13 -0.12", "quadrupole_coupling_eQVzz/h_MHz": {"HSE06": 1.25, "DD-PBE0": 1.25, "r²SCAN": 1.35, "PBEsol": 1.32}, "η_in_HSE06": 0.67}, {"nucleus": "¹⁷O", "count": 1, "place_Å": "-1.53 -3.45 3.22", "from_the_nearest_atom_with_the_most_spin_Å": 4.66, "neighbours": "4 Y at 2.21 to 2.34 Å", "spin_on_each_atom": {"HSE06": 0.012, "DD-PBE0": 0.011, "r²SCAN": 0.016, "PBEsol": 0.023}, "spin_in_its_sphere_in_HSE06": {"s": 0.001, "p": 0.011}, "isotropic_a_MHz": {"HSE06": -4.96, "DD-PBE0": -4.93, "r²SCAN": -5.8, "PBEsol": -4.88}, "core's_part_of_a_in_HSE06_MHz": 1.74, "axial_b_MHz": {"HSE06": -2.16, "DD-PBE0": -2.07, "r²SCAN": -2.74, "PBEsol": -3.56}, "principal_values_in_HSE06_MHz": [-9.27, -2.82, -2.78], "axis_of_b_in_HSE06": "0.57 0.75 -0.32", "quadrupole_coupling_eQVzz/h_MHz": {"HSE06": -0.82, "DD-PBE0": -0.83, "r²SCAN": -0.87, "PBEsol": -0.71}, "η_in_HSE06": 0.65}, {"nucleus": "¹⁷O", "count": 1, "place_Å": "0.79 -3.44 1.14", "from_the_nearest_atom_with_the_most_spin_Å": 3.04, "neighbours": "4 Y at 2.24 to 2.32 Å", "spin_on_each_atom": {"HSE06": 0.011, "DD-PBE0": 0.011, "r²SCAN": 0.014, "PBEsol": 0.019}, "spin_in_its_sphere_in_HSE06": {"p": 0.01}, "isotropic_a_MHz": {"HSE06": -2.22, "DD-PBE0": -2.22, "r²SCAN": -2.9, "PBEsol": -1.71}, "core's_part_of_a_in_HSE06_MHz": 1.57, "axial_b_MHz": {"HSE06": -2.15, "DD-PBE0": -2.1, "r²SCAN": -2.55, "PBEsol": -3.2}, "principal_values_in_HSE06_MHz": [-6.53, -0.11, -0.03], "axis_of_b_in_HSE06": "0.08 0.92 -0.39", "quadrupole_coupling_eQVzz/h_MHz": {"HSE06": -0.69, "DD-PBE0": -0.7, "r²SCAN": -0.76, "PBEsol": -0.62}, "η_in_HSE06": 0.17}, {"nucleus": "⁸⁹Y", "count": 1, "place_Å": "2.30 -2.24 -0.15", "from_the_nearest_atom_with_the_most_spin_Å": 2.4, "neighbours": "5 O at 2.24 to 2.33 Å and 1 N at 2.40 Å", "spin_on_each_atom": {"HSE06": -0.003, "DD-PBE0": -0.003, "r²SCAN": -0.004, "PBEsol": -0.003}, "spin_in_its_sphere_in_HSE06": {"s": -0.001, "p": -0.002, "d": -0.004, "f": 0.002}, "isotropic_a_MHz": {"HSE06": 5.72, "DD-PBE0": 5.8, "r²SCAN": 6.47, "PBEsol": 4.92}, "axial_b_MHz": {"HSE06": -0.33, "DD-PBE0": -0.34, "r²SCAN": -0.31, "PBEsol": -0.3}, "principal_values_in_HSE06_MHz": [6.13, 5.98, 5.06], "axis_of_b_in_HSE06": "-0.18 0.95 -0.27"}], "agreement_between_methods": {"about": "Each is against HSE06. The overlap is 1 − Σ|s − s′|/Σ(|s| + |s′|) over all atoms, and is 1 where their spins are the same. The counts and the mean are over the shells above that have a principal value of 5 MHz or more in HSE06, and the mean is of the changes' sizes, in the principal value whose axis lies nearest to that of HSE06's largest. DD-PBE0 has nearly HSE06's share of exact exchange in this host, so their agreement is little test.", "DD-PBE0": {"overlap_of_the_atoms'_spins": 1.0, "shells_with_the_same_sign_of_a": "8 of 8", "same_strongest_shell": true, "mean_change_in_the_largest_principal_value_percent": 1}, "r²SCAN": {"overlap_of_the_atoms'_spins": 0.97, "shells_with_the_same_sign_of_a": "8 of 8", "same_strongest_shell": true, "mean_change_in_the_largest_principal_value_percent": 16}, "PBEsol": {"overlap_of_the_atoms'_spins": 0.91, "shells_with_the_same_sign_of_a": "8 of 8", "same_strongest_shell": true, "mean_change_in_the_largest_principal_value_percent": 17}}, "host_crystal": {"space_group": "Ia-3", "primitive_cell_Å": ["5.3045 5.3045 5.3045", "5.3045 -5.3045 -5.3045", "-5.3045 5.3045 -5.3045"], "supercell_matrix": [[-1, 1, 0], [0, -1, 1], [1, 2, 1]], "nearest_image_Å": 15}, "run_times": ["a rough start in PBEsol or PBEsol+U, an HSE06 relaxation, and the couplings in HSE06 and then in the three other methods, in VASP (160 atoms): 7,950 s on 32 vCPUs (AMD EPYC)."]}